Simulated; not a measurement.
{"formula": "KAgBr3", "space_group": "R-3c", "property": "lattice thermal conductivity", "of": {"temperature_K": 300}, "method": {"name": "harmonic phonons by finite displacements in r²SCAN+rVV10", "program": "Our DFT code for the forces and phonopy 4.13 for the interpolation, with our own scripts for the force constants and sums", "known_error": "In our tests of r²SCAN, 11 of 136 crystals with a measured structure had an imaginary mode, and in 7 crystals whose lowest mode was at 20i to 73i cm⁻¹, VASP's lay within 9 cm⁻¹ of it."}, "notes": ["The electrons are smeared by 0.15 eV, which weakens any anomaly that comes from the Fermi surface.", "In a metal an imaginary mode can depend on the functional: in our test on a compound without moments, one of about 70i cm⁻¹ in r²SCAN was a real 75 in PBEsol.", "The k-points can move a metal's low modes far: in our tests a denser mesh raised one by half in one metal, and made a large imaginary one real in another."], "caution": "Some of these results are doubtful; see the notes after them.", "values": {"conductivity_W_per_m_K": null}, "structure": {"cell": {"a": 7.532, "c": 17.904}, "sites": [["K", "6a", 0, 0, 0.25], ["Ag", "6b", 0, 0, 0], ["Br", "18e", 0.4443, 0, 0.25]], "relaxed_in": "r²SCAN+rVV10", "starting_structure": "a calculated one from the Materials Project"}, "ground_state": {"method": "r²SCAN+rVV10", "program": "our DFT code", "energy_above_hull_meV_per_atom": 9, "magnetic_order": "none"}, "notes_on_the_results": {"notes": ["No conductivity was calculated, since the Boltzmann equation needs every phonon to be real.", "The imaginary modes weren't calculated again with more k-points, although too few can make one where the bands are steep.", "There are imaginary modes at 2 of the 4 wavevectors that were calculated. The lowest calculated mode is 50i cm⁻¹ at Γ. It has 100% of its kinetic energy on Br, and moves the atoms mostly perpendicular to c. Br moves furthest. So the crystal, as calculated, would distort at 0 K, unless zero-point motion prevents it. Heat can make such a structure stable, which harmonic phonons can't show.", "The remaining notes are on the crystal's structure and ground state.", "The crystal's relaxation began in space group R3c with 10 atoms in the primitive cell, and ended within 0.03 Å of the higher symmetry of space group R-3c.", "The crystal lies 9 meV per atom above another structure of this formula, one from Alexandria in space group Pnma.", "By the formula's charges, there are holes on its Ag or its anions, which r²SCAN+rVV10 may spread too far. So the real crystal may have moments or a gap, as most other salts with such holes do in our calculations."]}, "run_times": {"this_property": ["Our DFT code, r²SCAN+rVV10 single point (10 atoms, 6×6×6 k-mesh): 47 s on 4 vCPUs (Intel Xeon).", "Our DFT code, r²SCAN+rVV10 single point, 29 runs: from 10 s (10 atoms, 6×6×6 k-mesh) to 87 s (20 atoms, 108 k-points) on 16 vCPUs, summing to 14 min.", "phonopy, phonon spectrum and thermal properties from given force constants (10 atoms): 1 s on 4 vCPUs (AMD EPYC).", "phonopy, phonon density of states from given force constants (10 atoms): 1 s on 4 vCPUs (AMD EPYC).", "Together these used 3.7 vCPU-hours."]}}